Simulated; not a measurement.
{"series": "Zn in place of Al at the grain boundaries of NiAl (CsCl type)", "what_changes": "the boundary", "about": "These values are gathered from the members' own records, and the series may have further members that aren't given here. A pair of members is compared in the methods that have both. The methods disagree on it if two put it in opposite orders, each by more than any stated margin, and it's otherwise too close to tell if one is within that margin. Signs are counted likewise. A percentage is null where the mean size is within the margin. Agreement between methods doesn't show that they're right.", "quantities": [{"quantity": "segregation energy, in eV: the guest's lowest form at the boundary less its lowest in the bulk, so negative where it's bound", "methods_and_checks": ["r²SCAN relaxations, from a learned potential's search, with the other methods as single points on those structures, scaled to their own lattices. They're at 0 K, with one guest in a small periodic cell. A guest is kept to its named sort of site, in the bulk too, though it may prefer another. In our tests on 6 cases in conducting compounds, twice the area moved the lowest segregation energy by 0.03 eV on average (3% of the mean size, and at most 0.05 eV), and the change in the work of separation by 0.02 eV on average (2% of the mean size, and at most 0.03 eV). Harder searches on other potentials found a form over 0.05 eV lower, in the bulk or at the boundary, in 1 of 20 random cases, and on the faces in 1 of 20. The wider cells were of NiAl, RuAl and TiN, the searches were in those, ZrN and TaN, and neither had a silicide or an antisite. Too few measurements could be compared to pass or fail our segregation energies in conducting compounds. Against the only one, a loosely measured free energy in NiAl, r²SCAN bound the guest too strongly, by 438% of the measured size."], "members": [{"member": "Σ3 (112)[1-10] symmetric tilt boundary", "r²SCAN": -0.19, "PBEsol": -0.19, "RPBE": -0.17}, {"member": "Σ3 (111)[1-10] symmetric tilt boundary", "r²SCAN": 0.01, "PBEsol": 0.01, "RPBE": 0.03}, {"member": "Σ5 (310)[001] symmetric tilt boundary", "r²SCAN": -0.33, "PBEsol": -0.31, "RPBE": -0.29}], "agreement": {"margin": 0.05, "all methods": {"on_each_member's_sign": {"agree": 2, "disagree": 0, "too_close_to_tell": 1}, "on_each_pair's_order": {"agree": 3, "disagree": 0}}, "PBEsol against r²SCAN": {"on_each_member's_sign": {"agree": 2, "disagree": 0, "too_close_to_tell": 1}, "on_each_pair's_order": {"agree": 3, "disagree": 0}, "mean_difference": 0.00667, "mean_absolute_difference_as_percent_of_the_mean_size": 3.8, "mean_absolute_difference_in_changes_between_members_as_percent_of_their_mean_size": 5.9}, "RPBE against r²SCAN": {"on_each_member's_sign": {"agree": 2, "disagree": 0, "too_close_to_tell": 1}, "on_each_pair's_order": {"agree": 3, "disagree": 0}, "mean_difference": 0.0267, "mean_absolute_difference_as_percent_of_the_mean_size": 15.1, "mean_absolute_difference_in_changes_between_members_as_percent_of_their_mean_size": 5.9}}}, {"quantity": "change in the ideal work of separation, in eV for each guest, when the boundary is parted into two free faces, with the guest in its lowest form on or just under either face", "methods_and_checks": ["r²SCAN relaxations, from a learned potential's search, with the other methods as single points on those structures, scaled to their own lattices. They're at 0 K, with one guest in a small periodic cell. A guest is kept to its named sort of site, in the bulk too, though it may prefer another. In our tests on 6 cases in conducting compounds, twice the area moved the lowest segregation energy by 0.03 eV on average (3% of the mean size, and at most 0.05 eV), and the change in the work of separation by 0.02 eV on average (2% of the mean size, and at most 0.03 eV). Harder searches on other potentials found a form over 0.05 eV lower, in the bulk or at the boundary, in 1 of 20 random cases, and on the faces in 1 of 20. The wider cells were of NiAl, RuAl and TiN, the searches were in those, ZrN and TaN, and neither had a silicide or an antisite. Too few measurements could be compared to pass or fail our changes to cohesion in conducting compounds. r²SCAN had the right sign for 0 of 2 guests that mechanical tests find to strengthen NiAl's boundaries, or for 2 of 2 with the guest left where the cut finds it. No other compound was checked."], "members": [{"member": "Σ3 (112)[1-10] symmetric tilt boundary", "r²SCAN": -0.16, "PBEsol": -0.12, "RPBE": -0.26}, {"member": "Σ3 (111)[1-10] symmetric tilt boundary", "note": "So its faces are metastable, and the value of a guest that disturbs them is unsure by up to about 0.7 eV.", "r²SCAN": -0.35, "PBEsol": -0.31, "RPBE": -0.49}, {"member": "Σ5 (310)[001] symmetric tilt boundary", "note": "In r²SCAN, on the faces, the cell without the guest is magnetic, which may be an artefact.", "r²SCAN": -0.16, "PBEsol": -0.13, "RPBE": -0.28}], "agreement": {"margin": 0.05, "all methods": {"on_each_member's_sign": {"agree": 3, "disagree": 0}, "on_each_pair's_order": {"agree": 2, "disagree": 0, "too_close_to_tell": 1}}, "PBEsol against r²SCAN": {"on_each_member's_sign": {"agree": 3, "disagree": 0}, "on_each_pair's_order": {"agree": 2, "disagree": 0, "too_close_to_tell": 1}, "mean_difference": 0.0367, "mean_absolute_difference_as_percent_of_the_mean_size": 16.4, "mean_absolute_difference_in_changes_between_members_as_percent_of_their_mean_size": 5.3}, "RPBE against r²SCAN": {"on_each_member's_sign": {"agree": 3, "disagree": 0}, "on_each_pair's_order": {"agree": 2, "disagree": 0, "too_close_to_tell": 1}, "mean_difference": -0.12, "mean_absolute_difference_as_percent_of_the_mean_size": 53.7, "mean_absolute_difference_in_changes_between_members_as_percent_of_their_mean_size": 21.1}}}]}